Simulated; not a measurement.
{"formula": "CoV2O6", "space_group": "C2/m", "property": "altermagnetism and spin splitting", "method": {"name": "r²SCAN+U (U = 2.3 eV on Co and 1 eV on V)", "program": "dft", "known_error": "Its classing of a given order agreed with a second analysis for all 137 antiferromagnets in our tests, so it is as sure as the calculated order and structure."}, "notes": ["These values belong to the calculated collinear order, which may well not be the real one, and another order would have others.", "The remaining notes are on the crystal's structure and ground state.", "In our tests on oxides, the gap in r²SCAN with a U missed measured ones by 0.5 eV on average, and was about as often too wide as too narrow.", "r²SCAN+U can choose the wrong magnetic order, or give one to a crystal that really has none."], "caution": "The crystal's structure or ground state is in some doubt; see the notes after the results.", "structure": {"cell": {"a": 9.269, "b": 3.464, "c": 6.7, "beta": 110.84}, "sites": [["Co", "2a", 0, 0, 0], ["V", "4i", 0.1973, 0, 0.6609], ["O", "4i", 0.0408, 0, 0.7285], ["O", "4i", 0.3066, 0, 0.4343], ["O", "4i", 0.35, 0, 0.888]], "relaxed_in": "r²SCAN+U (U = 2.3 eV on Co and 1 eV on V)", "starting_structure": "a calculated one from the Materials Project"}, "values": {"is_altermagnet": false, "largest_spin_moment_within_a_sphere_μB": 2.57}, "measured": ["Measured: ordered moment 4.77 μB (for Co, including a large orbital part, at 4 K, by neutron diffraction, on a powder).", "Measured: ordered moment 4.77 μB (for Co, 4 K, neutron powder diffraction)."], "ground_state": {"method": "r²SCAN+U", "program": "dft", "energy_above_hull_meV_per_atom": 0, "magnetic_order": "antiferromagnetic", "kind_of_order_is_decided_in_this_method": false}, "notes_on_the_results": {"notes": ["In the calculated order, spins are parallel out to 4.95 Å, and opposed in all of the Co–Co pairs at 6.70 Å and in all at 6.88 Å. The real crystal's pattern can be another.", "It isn't an altermagnet, since a translation takes one spin's atoms to the other's, which makes the two spins' bands the same at every k-point. None of the orders that were searched is one.", "The remaining notes are on the crystal's structure and ground state.", "The magnetic order is undecided, since the lowest states are too close to rank with confidence.", "The gap depends on the order: in r²SCAN+U and on the same k-points, another state, with a net moment of 3.0 μB per formula unit, has a gap that is 0.09 eV narrower."]}}